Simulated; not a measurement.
{"material": "amorphous SiO₂/largely crystalline HfO₂ with an oxide layer of 50% Ho and 50% Tl", "family": "dipole layers between amorphous silica and largely crystalline hafnia", "design": {"dopant": "Ho", "codopant": "Tl", "share": 50}, "added_cations_1e14_per_cm2": {"Ho": 3.63, "Tl": 3.63}, "method": "Learned potentials made this structure. NEP89 quenched the two films, and PET-MAD relaxed them, and then, with every mass set to 25 u, melted the middle of the stack at 5000 K, held it at 3200 K for 4.5 ps, cooled it to 1400 K in 9 ps and then to 100 K, and relaxed it. r²SCAN in our DFT code at 500 eV (PAW, Γ point, dipole correction) then relaxed it for up to 12 steps, towards 0.12 eV/Å. Atoms tagged 0 stayed where the potentials put them, and those tagged 2 moved as one body. The undoped stacks' and crystalline oxides' values were calculated beforehand in our DFT code, with the same PAW files. A threshold shift is the vacuum step of a blank, which is the same stack with a layer of HfO₂, less this stack's. The learned potential is poor for open 4f shells, so it melted Y in place of Ho, and only the DFT relaxation tells the two apart. There Ho is trivalent, with its 4f electrons held in the core, so their levels are left out of the gap.", "check_against_measurements": "This method missed its check: for six elements, differences between mean shifts were 0.32 V off, where 0.25 was allowed and predicting no change gives 0.44. That supports a large change's direction, and not its size. The other quantities are unchecked. No measured shift was compared for Ho. No measured shift was compared for Tl.", "limits": "There is no silicon channel, gate metal or fixed charge, and the layer was put at the interface by hand. The potentials have no explicit long-range electrostatics. PET-MAD's energies favour large dipoles more than r²SCAN's do, so it probably exaggerates differences between layers. The slab's free faces can set its gap. The melt's height is fixed by an assumed volume for each oxide, which the added thickness mostly repeats.", "note": "This is one small glass. Its step scatters from glass to glass by 0.6 to 1.2 V, depending on the layer, so only the mean of many is a prediction. A state's shares are as our DFT code divides it among the atoms, and another division would give other shares.", "caution": "Some of these results are doubtful; see the notes after them.", "zero_of_the_shifts": "The blank only adds HfO₂ to HfO₂, which should shift nothing, yet its vacuum step lies 0.26 ± 0.05 V from that of the stack with no layer, for an unknown cause. So the zero of these shifts is unsure by about that much, and those from the blank were mostly more negative than the measured ones.", "threshold_shift_of_all_cells_V": {"mean": -0.807, "standard_error": 0.076, "cells": 126, "mean_from_the_stack_with_no_layer": -0.536}, "r2SCAN": {"vacuum_step_hafnia_less_silica_eV": -0.498, "slab_gap_eV": 3.414, "highest_filled_state_shares": {"Si": 0.01, "O": 0.63, "Hf": 0.03, "Tl": 0.32, "Ho": 0.0}, "lowest_empty_state_shares": {"Si": 0.07, "O": 0.37, "Hf": 0.03, "Tl": 0.51, "Ho": 0.02}, "threshold_shift_V": -1.103, "largest_force_left_eV_per_angstrom": 0.428, "dopants": {"Ho": {"effective_coordination_number": 5.24, "oxygen_bond_angstrom": 2.287, "share_of_its_oxygens_on_Si": 0.67, "share_of_its_oxygens_on_Hf": 0.39}, "Tl": {"effective_coordination_number": 3.01, "oxygen_bond_angstrom": 2.61, "share_of_its_oxygens_on_Si": 0.75, "share_of_its_oxygens_on_Hf": 0.42}}, "Si_O_Si_bridges": 42, "oxygens_on_one_Si": 13, "O_O_bonds": 0}, "structure_from_the_learned_potentials": {"cell_angstrom": [10.5, 10.5, 29.0], "elements": "Si Si Si Si O Si O O O O O O O O Si O Si O O O O Si Si O Si O Si Si O Si O Si O O Si O O Si Si O Si O O O Si O Si O O O O O O O O Si O O O Si O O O O O O Si O O O Si O O O O Hf Hf Hf O O Hf O Hf O Hf O O Hf O O Hf Hf O O Hf Hf O O Hf Hf O O O O Hf O O Hf O Hf O O Hf O O O O O O O Hf O O O O Hf Hf O O O O O Hf Hf O O O O O O O O Hf Hf O Tl O O Ho Ho O Tl O Tl O Ho O Ho O Tl", "tags": "1011010101001010100110011001000000101001000111001101111100101101010111101222222221111221111221211111112211122121212122121112112122111222121222221111111111111111", "positions_angstrom": [[2.91, 9.239, 14.871], [0.029, 0.477, 6.174], [5.978, 2.246, 11.716], [1.841, 0.687, 9.837], [0.359, 4.674, 5.535], [8.244, 4.232, 11.385], [9.82, 3.483, 7.557], [6.906, 0.838, 11.548], [0.684, 6.24, 7.744], [7.61, 8.532, 11.148], [0.181, 1.954, 5.522], [3.672, 9.9, 7.826], [10.013, 7.277, 10.13], [10.15, 7.222, 5.546], [4.565, 3.846, 9.46], [7.643, 7.976, 5.624], [10.367, 5.982, 9.157], [6.54, 6.491, 7.422], [8.519, 3.264, 5.254], [5.773, 10.087, 9.692], [2.032, 4.028, 12.344], [5.299, 6.483, 8.434], [2.772, 0.63, 7.224], [10.367, 5.007, 14.362], [7.161, 10.022, 10.541], [7.267, 3.893, 7.476], [9.726, 9.904, 8.695], [9.727, 3.568, 13.903], [4.418, 3.445, 7.925], [9.18, 8.419, 6.05], [9.658, 9.838, 5.374], [4.358, 3.107, 6.355], [4.987, 6.878, 5.343], [2.139, 1.494, 8.453], [1.722, 3.759, 10.816], [1.559, 10.446, 6.382], [4.029, 8.846, 16.038], [0.732, 6.16, 6.114], [6.57, 6.749, 5.833], [4.807, 7.881, 9.224], [3.713, 6.039, 6.006], [9.44, 8.628, 7.669], [3.912, 6.239, 7.61], [5.276, 2.644, 10.294], [4.33, 9.468, 9.263], [0.345, 2.376, 13.966], [8.556, 4.02, 8.431], [9.779, 0.637, 7.618], [4.987, 2.276, 12.982], [10.083, 6.945, 15.733], [2.232, 6.563, 5.613], [1.495, 1.989, 10.811], [5.422, 5.263, 9.52], [1.878, 5.942, 15.613], [8.314, 3.451, 9.93], [8.859, 7.379, 11.358], [7.074, 5.351, 5.183], [8.817, 5.601, 8.754], [8.148, 5.872, 11.417], [9.993, 3.36, 5.945], [0.599, 4.765, 10.048], [3.141, 10.199, 10.233], [3.708, 4.437, 5.658], [0.579, 10.124, 9.628], [3.584, 1.677, 6.266], [0.21, 5.951, 17.73], [7.146, 3.866, 5.851], [3.064, 4.064, 9.961], [0.377, 3.835, 16.538], [8.459, 10.302, 9.616], [0.336, 5.385, 15.986], [5.812, 2.971, 5.621], [0.746, 2.575, 19.968], [0.686, 6.544, 23.764], [7.69, 6.543, 23.757], [4.19, 10.424, 22.286], [5.939, 2.589, 23.387], [7.689, 10.426, 22.288], [5.939, 4.06, 21.994], [9.441, 6.588, 21.801], [9.438, 2.589, 23.394], [7.766, 0.145, 20.213], [4.035, 2.553, 17.338], [2.174, 10.047, 18.198], [3.97, 9.239, 18.088], [5.94, 6.587, 21.801], [9.44, 4.06, 22.003], [0.738, 7.956, 17.235], [2.737, 7.444, 17.829], [2.857, 4.835, 18.17], [9.407, 9.564, 19.289], [7.69, 5.174, 22.284], [7.685, 3.737, 23.814], [4.38, 5.32, 20.22], [0.689, 5.176, 22.29], [5.926, 4.324, 19.133], [2.156, 2.22, 17.933], [9.611, 9.129, 17.357], [0.997, 3.948, 18.455], [2.111, 1.016, 19.627], [5.715, 6.356, 18.171], [5.958, 9.322, 18.814], [2.436, 1.34, 21.804], [2.438, 9.312, 22.003], [9.15, 2.288, 19.857], [4.041, 0.211, 20.124], [0.259, 7.894, 19.329], [0.687, 10.427, 22.29], [5.941, 1.337, 21.804], [6.122, 7.467, 19.75], [2.435, 6.591, 21.806], [9.448, 4.145, 19.025], [4.189, 5.175, 22.285], [3.83, 3.157, 15.413], [4.191, 6.541, 23.76], [5.616, 3.921, 17.145], [9.438, 9.311, 21.998], [4.19, 3.734, 23.812], [8.169, 7.853, 19.488], [5.94, 9.309, 21.997], [5.886, 0.924, 19.513], [9.439, 1.014, 18.468], [7.474, 5.459, 20.125], [0.688, 1.294, 23.765], [0.919, 5.412, 20.161], [9.503, 6.2, 19.589], [2.439, 2.588, 23.39], [7.153, 2.663, 19.473], [7.688, 8.985, 23.814], [0.686, 8.986, 23.815], [0.567, 10.411, 20.253], [5.337, 5.652, 14.738], [2.77, 6.414, 19.622], [2.438, 7.839, 23.391], [4.19, 8.984, 23.814], [0.689, 3.737, 23.817], [4.092, 7.968, 19.843], [7.689, 1.294, 23.764], [4.888, 0.786, 17.599], [4.188, 1.292, 23.759], [2.439, 4.061, 22.001], [9.438, 1.34, 21.807], [5.939, 7.837, 23.387], [9.438, 7.838, 23.387], [9.493, 3.716, 12.252], [0.04, 0.93, 16.204], [9.675, 7.769, 12.665], [2.859, 0.28, 14.398], [6.061, 3.691, 14.701], [3.97, 5.933, 16.433], [8.276, 3.324, 14.584], [7.659, 7.91, 16.038], [4.648, 2.723, 19.327], [4.842, 6.834, 12.639], [6.909, 3.578, 12.079], [2.691, 2.359, 13.751], [2.938, 8.126, 13.652], [0.893, 7.186, 13.902], [1.395, 8.848, 15.479], [9.892, 0.651, 12.513]]}, "structure_after_r2SCAN": {"cell_angstrom": [10.5, 10.5, 29.0], "elements": "Si Si Si Si O Si O O O O O O O O Si O Si O O O O Si Si O Si O Si Si O Si O Si O O Si O O Si Si O Si O O O Si O Si O O O O O O O O Si O O O Si O O O O O O Si O O O Si O O O O Hf Hf Hf O O Hf O Hf O Hf O O Hf O O Hf Hf O O Hf Hf O O Hf Hf O O O O Hf O O Hf O Hf O O Hf O O O O O O O Hf O O O O Hf Hf O O O O O Hf Hf O O O O O O O O Hf Hf O Tl O O Ho Ho O Tl O Tl O Ho O Ho O Tl", "tags": "1011010101001010100110011001000000101001000111001101111100101101010111101222222221111221111221211111112211122121212122121112112122111222121222221111111111111111", "positions_angstrom": [[2.762, 8.852, 14.563], [0.029, 0.477, 6.174], [5.931, 2.108, 11.633], [1.864, 0.687, 9.846], [0.359, 4.674, 5.535], [8.158, 4.085, 11.35], [9.82, 3.483, 7.557], [6.882, 0.736, 11.523], [0.684, 6.24, 7.744], [7.652, 8.441, 11.155], [0.181, 1.954, 5.522], [3.672, 9.9, 7.826], [10.023, 7.21, 10.17], [10.15, 7.222, 5.546], [4.576, 3.832, 9.462], [7.643, 7.976, 5.624], [10.374, 5.954, 9.154], [6.54, 6.491, 7.422], [8.519, 3.264, 5.254], [5.809, 10.01, 9.653], [1.907, 4.106, 12.363], [5.299, 6.483, 8.434], [2.772, 0.63, 7.224], [10.114, 4.528, 14.249], [7.179, 9.934, 10.541], [7.267, 3.893, 7.476], [9.726, 9.904, 8.695], [9.611, 3.073, 13.713], [4.418, 3.445, 7.925], [9.18, 8.419, 6.05], [9.658, 9.838, 5.374], [4.358, 3.107, 6.355], [4.987, 6.878, 5.343], [2.139, 1.494, 8.453], [1.724, 3.76, 10.824], [1.559, 10.446, 6.382], [3.883, 8.516, 15.718], [0.732, 6.16, 6.114], [6.57, 6.749, 5.833], [4.779, 7.858, 9.224], [3.713, 6.039, 6.006], [9.44, 8.628, 7.669], [3.912, 6.239, 7.61], [5.257, 2.561, 10.216], [4.336, 9.45, 9.259], [0.341, 2.005, 13.703], [8.556, 4.02, 8.431], [9.779, 0.637, 7.618], [4.893, 2.042, 12.86], [10.156, 6.494, 15.469], [2.232, 6.563, 5.613], [1.616, 1.99, 10.846], [5.432, 5.247, 9.506], [1.82, 5.286, 15.321], [8.232, 3.389, 9.866], [8.834, 7.223, 11.37], [7.074, 5.351, 5.183], [8.817, 5.601, 8.754], [8.109, 5.727, 11.376], [9.993, 3.36, 5.945], [0.608, 4.721, 10.005], [3.163, 10.193, 10.23], [3.708, 4.437, 5.658], [0.598, 10.132, 9.604], [3.584, 1.677, 6.266], [0.128, 5.398, 17.453], [7.146, 3.866, 5.851], [3.101, 4.08, 10.032], [0.279, 3.271, 16.297], [8.468, 10.242, 9.624], [0.251, 4.855, 15.781], [5.812, 2.971, 5.621], [0.592, 1.957, 19.716], [0.521, 5.917, 23.474], [7.525, 5.916, 23.467], [4.024, 9.798, 21.997], [5.774, 1.962, 23.097], [7.524, 9.8, 21.998], [5.774, 3.433, 21.704], [9.276, 5.961, 21.512], [9.273, 1.962, 23.104], [7.608, -0.462, 19.925], [3.862, 2.009, 17.143], [1.982, 9.357, 17.92], [3.848, 8.66, 17.778], [5.775, 5.96, 21.511], [9.275, 3.433, 21.713], [0.696, 7.512, 16.988], [2.676, 6.825, 17.491], [2.74, 4.172, 17.91], [9.229, 8.963, 19.002], [7.524, 4.548, 21.994], [7.52, 3.11, 23.524], [4.206, 4.704, 19.946], [0.524, 4.55, 22.0], [5.793, 3.735, 18.903], [1.984, 1.568, 17.667], [9.494, 8.594, 17.073], [0.855, 3.333, 18.216], [1.93, 0.369, 19.342], [5.539, 5.731, 17.933], [5.804, 8.733, 18.527], [2.271, 0.713, 21.514], [2.273, 8.686, 21.713], [8.992, 1.716, 19.611], [3.866, -0.406, 19.818], [0.113, 7.315, 19.053], [0.522, 9.8, 22.0], [5.776, 0.71, 21.514], [5.969, 6.877, 19.469], [2.27, 5.964, 21.516], [9.305, 3.557, 18.739], [4.024, 4.548, 21.996], [3.672, 2.742, 15.261], [4.026, 5.915, 23.47], [5.525, 3.316, 16.91], [9.273, 8.684, 21.708], [4.025, 3.107, 23.522], [8.023, 7.25, 19.206], [5.775, 8.682, 21.707], [5.731, 0.324, 19.245], [9.286, 0.465, 18.198], [7.329, 4.852, 19.848], [0.523, 0.667, 23.475], [0.774, 4.81, 19.869], [9.363, 5.618, 19.292], [2.274, 1.962, 23.1], [7.002, 2.054, 19.21], [7.522, 8.358, 23.525], [0.521, 8.36, 23.525], [0.383, 9.797, 19.967], [5.292, 5.132, 14.571], [2.639, 5.811, 19.328], [2.273, 7.212, 23.101], [4.024, 8.357, 23.524], [0.524, 3.11, 23.527], [3.941, 7.364, 19.569], [7.524, 0.667, 23.474], [4.714, 0.236, 17.341], [4.023, 0.665, 23.469], [2.274, 3.434, 21.711], [9.273, 0.713, 21.518], [5.774, 7.21, 23.097], [9.273, 7.211, 23.098], [9.398, 3.443, 12.116], [-0.555, 0.503, 15.889], [9.632, 7.455, 12.723], [2.654, -0.094, 14.044], [6.001, 3.194, 14.606], [3.867, 5.247, 16.206], [8.194, 2.677, 14.395], [7.996, 7.449, 15.299], [4.499, 2.136, 19.092], [5.074, 6.704, 12.732], [6.805, 3.463, 12.041], [2.564, 2.093, 13.545], [2.824, 7.735, 13.342], [0.971, 6.525, 13.64], [1.285, 8.399, 15.177], [10.512, -0.302, 12.773]]}, "notes_on_the_results": {"known_limit": "Where our DFT code holds a lanthanide's 4f shell in the core, it uses pslibrary's PAW files with an added f projector. That projector was set by agreement with VASP, so a repeat in VASP isn't wholly independent. "}, "run_times": ["melt and quench of 2 cells with the learned potential PET-MAD, 64 runs (160 atoms): 2,707 to 10,926 s each on 4 vCPUs (AMD EPYC, Intel Xeon).", "r²SCAN relaxation in our DFT code, 126 runs (160 atoms): 123 to 1,698 s each on 16 vCPUs (AMD EPYC, Intel Xeon).", "HSE06 single point in our DFT code, 4 runs (160 atoms): 469 to 783 s each on 16 vCPUs (AMD EPYC, Intel Xeon)."]}